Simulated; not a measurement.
{"formula": "ZnS", "space_group": "F-43m", "property": "Pockels effect", "method": {"name": "r²SCAN perturbation theory for χ⁽²⁾, the Raman tensors, the Born charges and the vibrations at Γ, in a clamped cell at 0 K and at low optical frequency", "program": "The DFT code, with our own scripts for combining those by Veithen, Gonze and Ghosez's formula", "known_error": "In our tests on ten bulk crystals with gaps over 1.5 eV in r²SCAN, a main entry was typically 16% from the measured one and 0.6 to 1.3 times it, but three or four times off against films of AlN and GaN, and other entries were rougher."}, "notes": ["r is in Voigt's notation, with x, y and z along a, b and c. Symmetry gives the entries that aren't listed, and all change sign in the inverted crystal.", "Each largest value is over all polarisations of the light and directions of the field. The field's sense, which isn't given, is the one that makes r positive, and its parts' signs follow that.", "A field E changes the refractive index n by −n³rE/2.", "A direction in square brackets is a lattice vector's.", "The remaining notes are on the crystal's structure and ground state.", "The gap in r²SCAN is typically 20 to 30% too narrow, by our tests."], "values": {"largest_r_pm_per_V": 2.09, "largest_n3r_pm_per_V": 26.5, "largest_n3r_over_the_permittivity_along_the_field_pm_per_V": 3.11, "of_the_largest_r": {"light_polarised": "along [111]", "field": "along [111]", "electrons_part_pm_per_V": 1.56, "ions_part_pm_per_V": 0.53, "clamped_permittivity_along_the_field": 8.52, "vibrations_that_give_most": [{"frequency_cm-1": 273, "part_pm_per_V": 0.53, "kinetic_energy": "67% on S and 33% on Zn"}]}, "r_pm_per_V": {"r41": -1.81}, "electrons_parts_pm_per_V": {"r41": -1.35}, "ions_parts_pm_per_V": {"r41": -0.46}, "refractive_index": 2.33}, "measured": ["Measured: refractive index 2.368 (sphalerite, visible).", "Measured: refractive index 2.4 (β).", "Measured: refractive index 2.36 (cubic, polycrystal, at 600 nm, CVD, hot isostatically pressed, multispectral grade)."], "structure": {"cell": {"a": 5.39}, "sites": [["Zn", "4a", 0, 0, 0], ["S", "4c", 0.25, 0.25, 0.25]], "relaxed_in": "r²SCAN", "starting_structure": "a measured one from the Crystallography Open Database"}, "ground_state": {"method": "r²SCAN", "program": "dft", "energy_above_hull_meV_per_atom": 0, "magnetic_order": "none"}, "notes_on_the_results": {"notes": ["The electrons' response keeps r²SCAN's own gap, which is about 2.7 eV on its k-mesh, though a mesh can miss the band edges. The cell is clamped, as above its acoustic resonances, so the part that a piezoelectric strain adds is left out.", "The product n³r is largest for about the same light and field as r.", "The ratio of n³r to the clamped permittivity along the field is largest for about the same light and field as r."]}, "run_times": {"this_property": ["r²SCAN DFPT Raman tensors and χ⁽²⁾ with their ground state (2 atoms, 6×6×6 k-mesh, 8×8×8 k-mesh for the field's response in a reduced basis): 61 s on 16 vCPUs (AMD EPYC).", "r²SCAN DFPT Γ-point phonons, permittivity and Born charges with their ground state (2 atoms, 7×7×7 k-mesh, 8×8×8 k-mesh for the field's response in a reduced basis): 71 s on 4 vCPUs (Intel Xeon).", "Together these used 21 vCPU-minutes."]}}